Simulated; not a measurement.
{"formula": "SrBi2Ta2O9", "space_group": "Aea2", "property": "surface energy and band edges", "of": {"face": "(1 0 0)", "termination": "half a plane of O, with SrBi2Ta2O3 at 1.38 Å beneath it as cut"}, "method": {"name": "r²SCAN on a slab, with HSE06 for the band edges that are marked so", "program": "dft", "known_error": "In our tests on ten faces, ionisation energies were on average 0.4 eV off in HSE06 and 0.8 in r²SCAN, and up to 1.1 and 1.7 too low (MgO), and seven faces' affinities 0.3 and 0.4 eV off on average, and up to 0.9 and 1.2; the surface energy is untested."}, "notes": ["The band edges are the crystal's own, and leave out the face's states in the gap.", "The cut leaves half of one plane on each side, and a face that ends in a whole plane can have very different values.", "The slab is bare and stoichiometric. A learned potential (PET-OMat) chose its cut and starting positions, from which r²SCAN relaxed it, with its middle held. A reconstruction may have been missed."], "caution": "Some of these results are doubtful; see the notes after them.", "values": {"surface_energy_J_per_m2": 1.19, "ionisation_energy_eV": 7.19, "electron_affinity_eV": 4.33, "ionisation_energy_hse06_eV": 7.82, "electron_affinity_hse06_eV": 4.09, "gap_at_face_eV": 2.65, "filled_surface_states_above_valence_top_eV": 0.21, "tensile_surface_stress_averaged_over_directions_N_per_m": 0.0, "outer_atoms_move_out_from_slab_middle_A": {"O": -0.18}}, "measured": ["Measured on SrBi2Ta2O9 (Cmc21): electron affinity 3.4 eV (film, XPS)."], "structure": {"cell": {"a": 5.554, "b": 25.159, "c": 5.585}, "sites": [["Sr", "4a", 0, 0, 0], ["Bi", "8b", -0.0065, 0.2003, 0.1081], ["Ta", "8b", -0.0004, 0.0833, 0.5016], ["O", "4a", 0, 0, 0.4866], ["O", "8b", -0.0113, 0.158, 0.477], ["O", "8b", 0.2384, 0.076, 0.2304], ["O", "8b", 0.2405, 0.4256, 0.2508], ["O", "8b", 0.2545, 0.2499, 0.8035]], "relaxed_in": "r²SCAN", "starting_structure": "a calculated one from the Open Quantum Materials Database", "slab": {"atoms": 84, "thickness_A": 16.7, "surface_cell": {"a": 5.59, "b": 12.89, "gamma": 77.5}}}, "ground_state": {"method": "r²SCAN", "program": "dft", "energy_above_hull_meV_per_atom": 5, "magnetic_order": "none"}, "notes_on_the_results": {"notes": ["Relaxing moves O atoms by up to 1.1 Å, so the values are of a face that has rearranged, and may no longer end as it was cut.", "The surface stress isn't converged with thickness: a thinner slab gives 0.4 N/m.", "The cut breaks 8.5 Sr–O (2.66 to 2.78 Å), 5.7 Bi–O (2.16 to 2.56 Å) and 5.7 Ta–O (2.02 Å) bonds per nm², besides 2.8 Bi–O (2.97 Å) contacts, for the two new faces together.", "The values leave out spin–orbit coupling, which takes the crystal's gap from 2.86 to 2.84 eV, and can move both band edges.", "Another cut of this face gives 1.19 J/m².", "The remaining notes are on the crystal's structure and ground state.", "The crystal lies 5 meV per atom above another structure of this formula, a measured one (COD 1525918) in space group Cmc2_1.", "Without spin–orbit coupling, a wide gap in r²SCAN of an oxide of Bi is typically within about 10% of the measured edge of absorption."]}, "run_times": {"this_property": ["The learned potential PET-OMat, first guess at the structure, which DFT may not use (28 atoms): 14 s on 4 vCPUs (Intel Xeon).", "The learned potential PET-OMat, screening and relaxations of candidate slabs, 5 runs: from 3.9 min (at most 128 atoms, 1 face) to 18 min (at most 128 atoms, 13 faces) on 16 vCPUs (AMD EPYC), summing to 41 min.", "r²SCAN single point, 15 runs: from 16 s (28 atoms, 16 k-points, cell with vacuum) to 9.1 min (140 atoms, 35 k-points, cell with vacuum) on 16 vCPUs (AMD EPYC), summing to 28 min.", "r²SCAN single point, 9 runs: from 19 s (28 atoms, 9 k-points, cell with vacuum) to 53 s (28 atoms, 40 k-points) on 4 vCPUs (AMD EPYC), summing to 6.1 min.", "r²SCAN relaxation in a fixed cell, 8 runs (cell with vacuum): from 17 s (28 atoms, 9 k-points, 6 steps) to 59 s (84 atoms, 6 k-points, 8 steps) on 16 vCPUs (AMD EPYC), summing to 5.1 min.", "r²SCAN single point with band energies, 4 runs (cell with vacuum): from 64 s (56 atoms, 16 k-points, bands at 28 k-points) to 2.3 min (84 atoms, 8 k-points, bands at 22 k-points) on 16 vCPUs (AMD EPYC), summing to 6.7 min.", "r²SCAN single point with band energies, 2 runs (28 atoms, bands at 1 k-point): 23 s (32 k-points) and 23 s (20 k-points) on 4 vCPUs (AMD EPYC).", "HSE06 single point with band energies (28 atoms, 32 k-points, bands at 1 k-point): 43 s on 16 vCPUs (AMD EPYC).", "HSE06 single point, 4 runs (cell with vacuum): from 32 s (28 atoms, 9 k-points) to 76 s (56 atoms, 3 k-points) on 16 vCPUs (AMD EPYC), summing to 3.6 min.", "Together these used 23 vCPU-hours.", "These runs were for 6 cuts of its faces together."]}}